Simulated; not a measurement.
{"material": "amorphous SiO₂/largely crystalline HfO₂ with an oxide layer of 75% Ta and 25% V", "family": "dipole layers between amorphous silica and largely crystalline hafnia", "design": {"dopant": "Ta", "codopant": "V", "share": 25}, "added_cations_1e14_per_cm2": {"Ta": 5.44, "V": 1.81}, "method": "Learned potentials made this structure. NEP89 quenched the two films, and PET-MAD relaxed them, and then, with every mass set to 25 u, melted the middle of the stack at 5000 K, held it at 3200 K for 4.5 ps, cooled it to 1400 K in 9 ps and then to 100 K, and relaxed it. r²SCAN at 500 eV (PAW, Γ point, dipole correction) then relaxed it for up to 12 steps, towards 0.12 eV/Å. Atoms tagged 0 stayed where the potentials put them, and those tagged 2 moved as one body. The undoped stacks' and crystalline oxides' values were calculated beforehand in the DFT code, with the same PAW files. A threshold shift is the vacuum step of a blank, which is the same stack with a layer of HfO₂, less this stack's.", "check_against_measurements": "This method missed its check: for six elements, differences between mean shifts were 0.32 V off, where 0.25 was allowed and predicting no change gives 0.44. That supports a large change's direction, and not its size. The other quantities are unchecked. No measured shift was compared for V.", "limits": "There is no silicon channel, gate metal or fixed charge, and the layer was put at the interface by hand. The potentials have no explicit long-range electrostatics. PET-MAD's energies favour large dipoles more than r²SCAN's do, so it probably exaggerates differences between layers. The slab's free faces can set its gap. The melt's height is fixed by an assumed volume for each oxide, which the added thickness mostly repeats.", "note": "This is one small glass. Its step scatters from glass to glass by 0.6 to 1.2 V, depending on the layer, so only the mean of many is a prediction. A state's shares are as the DFT code divides it among the atoms, and another division would give other shares.", "zero_of_the_shifts": "The blank only adds HfO₂ to HfO₂, which should shift nothing, yet its vacuum step lies 0.26 ± 0.05 V from that of the stack with no layer, for an unknown cause. So the zero of these shifts is unsure by about that much, and those from the blank were mostly more negative than the measured ones. This layer's mean shift is negative from the blank and positive from the stack with no layer, so the calculation doesn't show which way it moves a threshold.", "threshold_shift_of_all_cells_V": {"mean": -0.199, "standard_error": 0.051, "cells": 126, "mean_from_the_stack_with_no_layer": 0.058}, "r2SCAN": {"vacuum_step_hafnia_less_silica_eV": -0.466, "slab_gap_eV": 2.624, "highest_filled_state_shares": {"O": 0.95, "Si": 0.0, "Hf": 0.05, "Ta": 0.0, "V": 0.0}, "lowest_empty_state_shares": {"O": 0.3, "Si": 0.0, "Hf": 0.04, "Ta": 0.03, "V": 0.63}, "threshold_shift_V": -0.282, "largest_force_left_eV_per_angstrom": 0.088, "dopants": {"Ta": {"effective_coordination_number": 5.09, "oxygen_bond_angstrom": 1.944, "share_of_its_oxygens_on_Si": 0.0, "share_of_its_oxygens_on_Hf": 0.71}, "V": {"effective_coordination_number": 3.93, "oxygen_bond_angstrom": 1.712, "share_of_its_oxygens_on_Si": 0.0, "share_of_its_oxygens_on_Hf": 0.62}}, "Si_O_Si_bridges": 48, "oxygens_on_one_Si": 0, "O_O_bonds": 0}, "structure_from_the_learned_potentials": {"cell_angstrom": [10.5, 10.5, 30.0], "elements": "O Si Si O Si Si O O O O O O O O Si Si O Si O O Si O Si O O O O O O O O O Si Si Si Si O Si O O O O O O O O O Si Si Si O O Si O Si Si Si O O Si O Si O O O O O O O O Si O O O O Hf O Hf Hf O O Hf O O Hf O O O O O O O O O Hf O O O O Hf Hf O Hf Hf Hf O O Hf O Hf O O Hf Hf Hf O Hf O Hf Hf O Hf O O O O O O O O O O O O Hf O O Hf O O Hf Hf O O O Ta Ta O O O O O Ta Ta O O V V O O O O Ta O O O O O O O Ta O", "tags": "0011110101001001111010101000011110000011100111111000010001011110000010012121122121112112222211121212122112222122222112121111111221211112222112121111111111111111111111111111", "positions_angstrom": [[3.792, 8.636, 7.756], [7.759, 6.128, 6.023], [9.801, 1.071, 9.49], [1.247, 7.72, 14.631], [0.017, 8.7, 9.009], [2.103, 9.473, 11.132], [2.529, 9.743, 5.827], [4.062, 5.265, 9.956], [0.84, 8.974, 7.63], [9.67, 7.336, 9.101], [9.82, 1.981, 8.159], [0.315, 0.647, 6.139], [1.011, 8.678, 10.284], [5.934, 2.507, 5.733], [5.158, 8.145, 8.498], [5.843, 0.465, 11.906], [8.1, 3.418, 11.937], [3.187, 1.164, 9.177], [4.572, 1.443, 12.236], [5.305, 6.587, 8.115], [0.848, 1.336, 12.093], [7.894, 6.068, 7.634], [4.843, 5.286, 11.385], [7.062, 10.428, 5.687], [6.52, 3.038, 9.782], [6.581, 5.103, 5.575], [7.075, 1.338, 7.885], [5.059, 8.904, 5.45], [7.426, 7.683, 5.614], [5.086, 8.275, 10.084], [3.076, 8.443, 11.842], [6.116, 0.499, 10.314], [7.465, 4.1, 10.598], [0.003, 4.905, 6.162], [1.467, 10.311, 6.912], [2.9, 5.617, 5.956], [6.392, 8.9, 7.755], [5.436, 4.038, 6.04], [4.155, 4.028, 12.157], [4.784, 6.692, 12.192], [8.591, 1.449, 10.464], [0.161, 3.307, 6.009], [8.515, 2.015, 5.836], [6.428, 5.199, 11.123], [1.411, 10.293, 12.42], [0.617, 1.299, 10.455], [3.176, 2.48, 10.154], [8.446, 1.845, 12.033], [6.099, 1.601, 9.127], [7.073, 1.446, 6.266], [10.377, 5.223, 7.761], [4.625, 1.343, 8.464], [3.629, 8.592, 6.12], [8.657, 4.857, 9.784], [6.535, 8.962, 6.116], [9.963, 1.967, 6.539], [4.356, 5.309, 8.38], [2.036, 2.369, 12.446], [9.2, 5.596, 5.441], [3.504, 2.592, 11.758], [3.038, 10.416, 10.214], [4.665, 8.215, 11.652], [9.579, 10.01, 9.146], [1.372, 5.433, 5.488], [4.016, 4.548, 5.369], [2.956, 5.472, 7.582], [5.168, 4.098, 7.656], [2.117, 0.875, 7.986], [2.269, 1.329, 18.722], [3.246, 7.139, 5.548], [9.157, 5.873, 8.614], [7.21, 0.99, 12.648], [4.303, 7.423, 24.631], [5.534, 1.014, 18.517], [0.805, 10.237, 24.586], [5.959, 0.104, 20.499], [4.189, 9.104, 21.007], [0.805, 3.618, 23.096], [4.305, 8.869, 23.109], [0.779, 3.782, 20.916], [6.057, 5.032, 22.614], [2.692, 5.233, 20.479], [9.932, 1.257, 18.622], [3.88, 8.92, 14.392], [4.304, 3.617, 23.098], [6.719, 5.689, 15.475], [3.416, 2.841, 16.433], [6.057, 10.282, 22.624], [0.804, 4.983, 24.571], [7.802, 10.237, 24.585], [7.807, 4.984, 24.571], [2.555, 5.031, 22.615], [7.824, 3.93, 20.966], [0.789, 1.232, 20.754], [2.608, 0.09, 20.533], [7.802, 2.179, 24.627], [4.527, 6.379, 20.44], [7.802, 7.424, 24.63], [7.699, 10.29, 17.698], [6.054, 6.279, 24.201], [7.928, 7.945, 19.276], [4.302, 2.177, 24.629], [0.805, 8.871, 23.111], [2.092, 9.532, 14.878], [9.473, 5.184, 20.457], [2.555, 2.503, 22.814], [9.555, 7.756, 22.819], [7.804, 8.87, 23.11], [9.553, 10.283, 22.629], [6.05, 4.892, 20.507], [6.054, 7.756, 22.818], [2.554, 10.284, 22.627], [9.554, 6.278, 24.201], [9.553, 1.036, 24.21], [2.554, 6.279, 24.201], [5.947, 0.604, 15.84], [0.872, 7.767, 19.472], [0.804, 2.179, 24.626], [9.446, 0.115, 20.534], [6.054, 1.032, 24.208], [4.842, 7.746, 17.208], [5.15, 9.246, 15.786], [9.784, 3.825, 18.84], [4.275, 1.102, 20.737], [0.858, 6.218, 16.854], [1.834, 1.018, 14.91], [7.726, 1.055, 20.49], [9.553, 2.504, 22.815], [4.308, 10.235, 24.583], [0.867, 6.284, 20.824], [4.305, 4.983, 24.571], [4.286, 3.928, 20.974], [9.418, 4.374, 15.984], [0.773, 9.105, 20.994], [4.165, 7.995, 19.292], [9.555, 5.031, 22.614], [6.052, 2.504, 22.815], [7.803, 3.618, 23.096], [2.555, 7.757, 22.819], [5.926, 4.896, 18.449], [2.229, 4.528, 16.805], [2.554, 1.034, 24.209], [8.044, 9.062, 20.978], [0.804, 7.423, 24.63], [6.048, 8.871, 19.293], [0.852, 2.586, 19.339], [7.993, 7.242, 15.57], [7.559, 6.35, 20.392], [2.202, 4.051, 18.847], [9.635, 6.722, 19.093], [3.932, 5.409, 16.408], [7.425, 2.688, 17.312], [9.317, 2.983, 17.044], [2.42, 1.348, 16.695], [2.554, 6.664, 18.957], [1.488, 4.906, 14.831], [0.534, 6.248, 15.19], [6.661, 1.102, 17.323], [3.457, 10.234, 16.507], [7.368, 7.122, 17.417], [9.176, 8.664, 16.181], [9.703, 9.222, 18.91], [9.686, 10.235, 17.117], [6.759, 8.389, 14.851], [2.511, 9.16, 19.072], [5.535, 9.422, 12.32], [9.891, 1.596, 12.762], [9.377, 6.525, 14.504], [9.372, 1.27, 16.049], [0.903, 2.755, 17.086], [5.623, 5.928, 16.959], [0.983, 9.934, 16.682]]}, "structure_after_r2SCAN": {"cell_angstrom": [10.5, 10.5, 30.0], "elements": "O Si Si O Si Si O O O O O O O O Si Si O Si O O Si O Si O O O O O O O O O Si Si Si Si O Si O O O O O O O O O Si Si Si O O Si O Si Si Si O O Si O Si O O O O O O O O Si O O O O Hf O Hf Hf O O Hf O O Hf O O O O O O O O O Hf O O O O Hf Hf O Hf Hf Hf O O Hf O Hf O O Hf Hf Hf O Hf O Hf Hf O Hf O O O O O O O O O O O O Hf O O Hf O O Hf Hf O O O Ta Ta O O O O O Ta Ta O O V V O O O O Ta O O O O O O O Ta O", "tags": "0011110101001001111010101000011110000011100111111000010001011110000010012121122121112112222211121212122112222122222112121111111221211112222112121111111111111111111111111111", "positions_angstrom": [[3.792, 8.636, 7.756], [7.759, 6.128, 6.023], [9.759, 1.069, 9.487], [0.734, 7.902, 14.476], [-0.03, 8.726, 8.986], [2.063, 9.492, 11.105], [2.529, 9.743, 5.827], [4.052, 5.286, 9.952], [0.84, 8.974, 7.63], [9.652, 7.346, 9.081], [9.82, 1.981, 8.159], [0.315, 0.647, 6.139], [0.92, 8.752, 10.284], [5.934, 2.507, 5.733], [5.158, 8.145, 8.498], [5.777, 0.489, 11.902], [8.06, 3.423, 11.929], [3.182, 1.181, 9.173], [4.519, 1.484, 12.209], [5.305, 6.587, 8.115], [0.798, 1.36, 12.102], [7.894, 6.068, 7.634], [4.82, 5.313, 11.388], [7.062, 10.428, 5.687], [6.501, 3.055, 9.773], [6.581, 5.103, 5.575], [7.075, 1.338, 7.885], [5.059, 8.904, 5.45], [7.426, 7.683, 5.614], [5.108, 8.287, 10.079], [3.013, 8.383, 11.712], [6.086, 0.51, 10.315], [7.441, 4.119, 10.595], [0.003, 4.905, 6.162], [1.467, 10.311, 6.912], [2.9, 5.617, 5.956], [6.392, 8.9, 7.755], [5.436, 4.038, 6.04], [4.112, 4.06, 12.146], [4.768, 6.72, 12.193], [8.542, 1.449, 10.45], [0.161, 3.307, 6.009], [8.515, 2.015, 5.836], [6.404, 5.218, 11.116], [1.376, 10.306, 12.412], [0.568, 1.271, 10.461], [3.152, 2.515, 10.119], [8.387, 1.847, 12.022], [6.097, 1.608, 9.128], [7.073, 1.446, 6.266], [10.377, 5.223, 7.761], [4.625, 1.343, 8.464], [3.629, 8.592, 6.12], [8.644, 4.868, 9.786], [6.535, 8.962, 6.116], [9.963, 1.967, 6.539], [4.356, 5.309, 8.38], [1.986, 2.409, 12.393], [9.2, 5.596, 5.441], [3.46, 2.633, 11.729], [3.017, 10.448, 10.223], [4.614, 8.227, 11.625], [9.514, 10.024, 9.078], [1.372, 5.433, 5.488], [4.016, 4.548, 5.369], [2.956, 5.472, 7.582], [5.168, 4.098, 7.656], [2.117, 0.875, 7.986], [1.593, 1.395, 18.581], [3.246, 7.139, 5.548], [9.157, 5.873, 8.614], [7.15, 0.996, 12.639], [3.651, 7.468, 24.522], [4.836, 0.886, 18.357], [0.154, 10.282, 24.477], [5.294, 0.12, 20.402], [3.53, 9.161, 20.892], [0.153, 3.662, 22.987], [3.654, 8.914, 23.0], [0.117, 3.824, 20.817], [5.406, 5.077, 22.506], [2.048, 5.274, 20.382], [9.271, 1.312, 18.515], [3.402, 9.069, 14.27], [3.653, 3.661, 22.989], [6.014, 5.781, 15.317], [2.703, 2.991, 16.352], [5.405, 10.327, 22.516], [0.152, 5.028, 24.462], [7.151, 10.281, 24.477], [7.155, 5.028, 24.462], [1.904, 5.076, 22.506], [7.16, 3.992, 20.852], [0.142, 1.28, 20.65], [1.957, 0.137, 20.418], [7.151, 2.224, 24.518], [3.85, 6.447, 20.392], [7.151, 7.468, 24.521], [7.035, 10.246, 17.601], [5.402, 6.324, 24.092], [7.296, 8.009, 19.146], [3.651, 2.222, 24.52], [0.153, 8.915, 23.002], [1.601, 9.696, 14.715], [8.799, 5.246, 20.364], [1.904, 2.547, 22.705], [8.903, 7.801, 22.711], [7.153, 8.915, 23.001], [8.902, 10.328, 22.521], [5.39, 4.964, 20.402], [5.402, 7.801, 22.709], [1.902, 10.328, 22.518], [8.902, 6.322, 24.092], [8.901, 1.08, 24.101], [1.903, 6.323, 24.092], [5.377, 0.745, 15.724], [0.233, 7.803, 19.354], [0.153, 2.224, 24.517], [8.803, 0.158, 20.431], [5.402, 1.076, 24.099], [4.204, 7.85, 17.101], [4.584, 9.385, 15.728], [9.116, 3.879, 18.776], [3.623, 1.149, 20.604], [0.181, 6.402, 16.742], [1.253, 1.17, 14.725], [7.061, 1.069, 20.352], [8.902, 2.549, 22.707], [3.657, 10.28, 24.474], [0.236, 6.336, 20.708], [3.654, 5.027, 24.463], [3.636, 3.979, 20.854], [8.48, 4.514, 16.034], [0.126, 9.15, 20.875], [3.52, 8.026, 19.197], [8.904, 5.076, 22.505], [5.401, 2.548, 22.706], [7.152, 3.663, 22.988], [1.904, 7.802, 22.71], [5.17, 5.027, 18.333], [1.532, 4.675, 16.757], [1.903, 1.078, 24.1], [7.432, 9.09, 20.859], [0.153, 7.468, 24.521], [5.404, 8.865, 19.224], [0.182, 2.638, 19.239], [7.372, 7.232, 15.497], [6.899, 6.406, 20.255], [1.518, 4.094, 18.752], [8.991, 6.774, 19.0], [3.215, 5.542, 16.27], [6.734, 2.725, 17.455], [8.586, 3.06, 17.003], [1.729, 1.479, 16.561], [1.923, 6.674, 18.808], [0.813, 5.047, 14.756], [-0.035, 6.469, 15.06], [6.042, 1.124, 17.265], [2.831, 10.38, 16.357], [6.728, 7.117, 17.316], [8.581, 8.664, 16.119], [9.096, 9.284, 18.781], [9.034, 10.287, 17.001], [6.188, 8.471, 14.845], [1.875, 9.198, 18.952], [5.412, 9.464, 12.321], [9.826, 1.586, 12.741], [8.82, 6.597, 14.401], [8.58, 1.348, 15.988], [0.19, 2.874, 16.948], [4.919, 6.026, 16.814], [0.324, 10.133, 16.482]]}, "run_times": ["melt and quench of 2 cells with the learned potential PET-MAD, 64 runs (172 atoms): 2,149 to 5,078 s each on 4 vCPUs (AMD EPYC, Intel Xeon).", "r²SCAN relaxation, 128 runs (172 atoms): 144 to 738 s each on 16 vCPUs (AMD EPYC, Intel Xeon).", "HSE06 single point, 4 runs (172 atoms): 580 to 1,245 s each on 16 vCPUs (AMD EPYC, Intel Xeon)."]}